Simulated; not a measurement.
{"series": "W adatoms on monolayer WS₂, under strain", "what_changes": "the biaxial strain", "about": "These values are gathered from the members' own records, and the series may have further members that aren't given here. A pair of members is compared in the methods that have both. The methods disagree on it if two put it in opposite orders, each by more than any stated margin, and it's otherwise too close to tell if one is within that margin. Signs are counted likewise. A percentage is null where the mean size is within the margin. Agreement between methods doesn't show that they're right.", "quantities": [{"quantity": "barrier for hopping, in the easiest direction, in eV", "methods_and_checks": ["Plane-wave PAW in the DFT code. Sites and paths were searched on a learned potential that was corrected to each member's first method, and were converged in every semilocal one, while any hybrid's values are single points. A barrier for hopping is the highest saddle on the lowest route that was found from the adatom's lowest site to a copy of it, less that site's energy. On flat faces, mostly of metals, r²SCAN+rVV10's barriers have a median error of 26% against 87 measurements, which misses our mark of 20%. Only 9 of them weren't on metals."], "members": [{"member": "no strain", "note": "Its own record lists a doubt, and the adatom is only metastable on the surface. A rearranged structure has an adsorption energy of -4.04 eV in r²SCAN+rVV10.", "r²SCAN+rVV10": 0.356, "HSE06": 0.247}, {"member": "1.5% of biaxial tension", "note": "Its own record lists a doubt, and the adatom is only metastable on the surface. A rearranged structure has an adsorption energy of -3.97 eV in r²SCAN+rVV10.", "r²SCAN+rVV10": 0.399, "HSE06": 0.291}]}, {"quantity": "adsorption energy, in eV", "methods_and_checks": ["Plane-wave PAW in the DFT code. Sites and paths were searched on a learned potential that was corrected to each member's first method, and were converged in every semilocal one, while any hybrid's values are single points. An adsorption energy is from the clean slab and the free atom, and is negative where the atom binds. Against 26 measured adsorption energies of metal atoms, nearly all on metals, r²SCAN+rVV10's median error is 26% (0.53 eV; always guessing the measured median gives 15%), and it binds too strongly in 21. That misses our mark of 10%."], "members": [{"member": "no strain", "note": "Its own record lists a doubt, and the adatom is only metastable on the surface. A rearranged structure has an adsorption energy of -4.04 eV in r²SCAN+rVV10.", "r²SCAN+rVV10": -1.421, "HSE06+D3(BJ)": -1.567}, {"member": "1.5% of biaxial tension", "note": "Its own record lists a doubt, and the adatom is only metastable on the surface. A rearranged structure has an adsorption energy of -3.97 eV in r²SCAN+rVV10.", "r²SCAN+rVV10": -1.496, "HSE06+D3(BJ)": -1.63}, {"member": "3% of biaxial tension", "note": "Its own record lists a doubt, and the adatom is only metastable on the surface. A rearranged structure has an adsorption energy of -3.66 eV in r²SCAN+rVV10.", "r²SCAN+rVV10": -2.479, "rev-vdW-DF2": -3.136, "PBEsol": -3.43, "HSE06+D3(BJ)": -2.626}]}]}